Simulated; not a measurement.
{"formula": "AuInSnS3", "space_group": "Cmcm", "property": "Seebeck coefficient against doping and temperature", "of": {"carriers": "holes"}, "method": {"name": "Boltzmann equation at a constant relaxation time, on HSE06's bands with spin–orbit coupling, as our own script fitted them to its levels and r²SCAN's", "program": "The DFT code and BoltzTraP2 26.3.1", "known_error": "In our tests on 16 doped crystals with gaps under 1 eV in r²SCAN, it missed 66 measured coefficients by 20 μV/K in the median, and nine in ten by under 70. Our checks add no k-points between the lines that a note describes, so a value can occasionally be off by several times what they show, above all where many bands cross near an edge, as in a supercell."}, "notes": ["Each mass is that of one parabolic band with as many holes and the same conductivity or Seebeck coefficient.", "The values without an axis are for grains of all orientations side by side.", "While one sign of carrier conducts, the coefficient depends on how the relaxation time changes with energy, and not on its length. The second set of values has scattering in proportion to the density of states, which in doped crystals missed measurements by more, nearly always falling short, and sometimes had the wrong sign.", "The highest power factor is sought among the dopings of 10¹⁷ to 10²¹ per cm³ that give the coefficient the carriers' own sign, and leave the Fermi level within 0.5 eV of the gap.", "Doping only moves the Fermi level in the static crystal's bands, which is crude at 10²¹ per cm³. Phonon drag and polarons are left out, and whether the crystal can be so doped or so heated isn't calculated."], "structure": {"cell": {"a": 3.842, "b": 14.207, "c": 10.196}, "sites": [["Au", "4c", 0, 0.3435, 0.25], ["In", "4a", 0, 0, 0], ["Sn", "4c", 0, 0.6844, 0.25], ["S", "4c", 0, 0.0548, 0.25], ["S", "8f", 0, 0.3747, 0.0248]], "relaxed_in": "r²SCAN", "starting_structure": "a calculated one from the Open Quantum Materials Database"}, "values": {"net_doping_per_cm3": [1e+18, 1e+19, 1e+20, 1e+21], "seebeck_coefficient_microvolt_per_K": {"300 K": [465, 271, 104, 24], "600 K": [554, 357, 170, 55], "900 K": [604, 410, 219, 85]}, "seebeck_coefficient_with_scattering_by_density_of_states_microvolt_per_K": {"300 K": [410, 218, null, -15], "600 K": [505, 309, 131, -11], "900 K": [555, 359, 170, 7]}, "seebeck_coefficient_by_axis_microvolt_per_K": {"a": {"300 K": [null, null, null, 35], "600 K": [null, null, null, 79], "900 K": [629, 439, 248, 117]}, "b": {"300 K": [468, 274, 107, 12], "600 K": [553, 356, 166, 32], "900 K": [596, 400, 206, 56]}, "c": {"300 K": [null, null, null, 35], "600 K": [null, 342, null, 74], "900 K": [600, 409, 225, 104]}}, "conductivity_over_relaxation_time_1e18_per_ohm_m_s": {"300 K": [null, null, 5.5, 37], "600 K": [0.055, 0.54, 5.1, 35], "900 K": [0.049, 0.49, 4.6, 33]}, "conductivity_over_relaxation_time_by_axis_1e18_per_ohm_m_s": {"a": {"300 K": [null, null, null, 30], "600 K": [null, null, null, 30], "900 K": [0.03, 0.3, 3.0, 30]}, "b": {"300 K": [0.11, 1.1, 10, 53], "600 K": [0.099, 0.98, 9.3, 51], "900 K": [0.087, 0.86, 8.1, 47]}, "c": {"300 K": [null, null, 3.4, 26], "600 K": [null, 0.34, 3.0, 25], "900 K": [0.03, 0.29, 2.7, 24]}}, "undoped_seebeck_coefficient_microvolt_per_K": {"600 K": null, "900 K": null}, "undoped_seebeck_coefficient_with_scattering_by_density_of_states_microvolt_per_K": {"600 K": 469, "900 K": 330}, "undoped_seebeck_coefficient_by_axis_microvolt_per_K": {"a": {"600 K": null, "900 K": null}, "b": {"600 K": 455, "900 K": 276}, "c": {"600 K": null, "900 K": -178}}, "undoped_conductivity_over_relaxation_time_1e18_per_ohm_m_s": {"600 K": 4.4e-05, "900 K": 0.0045}, "undoped_conductivity_over_relaxation_time_by_axis_1e18_per_ohm_m_s": {"a": {"600 K": 3.7e-05, "900 K": 0.004}, "b": {"600 K": 6e-05, "900 K": 0.0062}, "c": {"600 K": 3.5e-05, "900 K": 0.0034}}, "undoped_carriers_of_each_sign_per_cm3": {"600 K": 420000000000000.0, "900 K": 4.8e+16}, "fermi_level_below_the_valence_band_top_eV": {"300 K": [-0.07, -0.01, 0.08, 0.39], "600 K": [-0.21, -0.09, 0.06, 0.37], "900 K": [-0.36, -0.18, 0.01, 0.34]}, "conductivity_mass_in_electron_masses": {"300 K": [null, null, 0.51, 0.77], "600 K": [0.52, 0.52, 0.55, 0.8], "900 K": [0.58, 0.58, 0.61, 0.84]}, "seebeck_mass_in_electron_masses": {"300 K": [0.8, 0.8, 0.82, 0.79], "600 K": [0.8, 0.8, 0.8, 0.93], "900 K": [0.81, 0.81, 0.81, 1.0]}, "highest_power_factor_over_relaxation_time_1e10_W_per_m_K2_s": {"300 K": null, "600 K": 15, "900 K": 25}, "doping_at_that_power_factor_per_cm3": {"300 K": null, "600 K": 1e+20, "900 K": 3e+20}, "seebeck_coefficient_at_that_power_factor_microvolt_per_K": {"300 K": null, "600 K": 156, "900 K": 147}, "gap_of_these_bands_eV": 1.26}, "ground_state": {"method": "r²SCAN", "program": "dft", "energy_above_hull_meV_per_atom": 23, "magnetic_order": "none"}, "notes_on_the_results": {"notes": ["The bands are r²SCAN's, corrected by a fit to HSE06's own levels at 39 k-points. Near the edges the fit misses a point that is left out of it by about 6 meV, on average.", "The bands have a gap of 1.26 eV, against a gap of 0.91 eV in r²SCAN with spin–orbit coupling.", "Within 0.3 eV of their top, the valence bands have maxima at a point near k = (0, 0, 0.31) (2 valleys). Here k is in the reciprocal axes of the conventional cell. Valleys with a barrier of under 15 meV between them count as one. Where two bands cross, the interpolation can make the crossing look like a valley.", "The sums count the calculated bands' states within 1.2 eV of the band edges, with BoltzTraP2's limit on the Fermi function's argument (fd._FD_XMAX) set to 60. For the second set, our script finds the mean squared velocity at each energy in bins of 0.005 meV, on up to eight randomly shifted k-meshes.", "BoltzTraP2 interpolated the bands from 920 k-points that symmetry leaves distinct, and misses further points near the edges by about 3 meV. The crystal's lattice planes lie up to 10.2 Å apart, so each k-point near a band edge was put on a line of 12 across the zone, at right angles to those planes. As a check, the sums were repeated with lines of half as many, and with a Fourier series that is smoother from one line to the next, each time with other random shifts. That changes the given tables of Seebeck coefficients and conductivities by 5% or less, with a coefficient's size taken as at least 86 μV/K and at most 500. Any that it changes by over 5%, or doesn't give, is null, as is an axis's coefficient wherever its conductivity is. So is any mass or power factor that rests on one, or itself changes by over 10%, or whose best doping isn't settled.", "The undoped values hang on the gap, and the coefficient above all on the assumption that electrons and holes have the same relaxation time. At 600 and 900 K they hold only for a perfect crystal, since a real one's defects can outnumber so few carriers. At 300 K so few carriers cross the gap that they aren't given.", "The remaining notes are on the crystal's structure and ground state.", "At its size, the gap in r²SCAN is typically 20 to 40% too narrow, by our tests, and can be under half the real one."]}, "run_times": {"this_property": ["r²SCAN+SOC single point with band energies, 9 runs (12 atoms, 80 k-points): from 13 s (bands at 9 k-points) to 42 s (bands at 75 k-points) on 16 vCPUs (AMD EPYC), summing to 3.9 min.", "Gaussian-process model of a hybrid's correction to the bands, 3 runs: 1 to 2 s each on 4 vCPUs (Intel Xeon), summing to 5 s.", "HSE06+SOC single point with band energies, 2 runs (12 atoms, 20 k-points, light settings): 73 s (bands at 12 k-points) and 2.0 min (bands at 18 k-points) on 16 vCPUs (AMD EPYC).", "r²SCAN+SOC single point with band energies, 5 runs (12 atoms, 80 k-points): from 35 s (bands at 109 k-points) to 1.9 min (bands at 110 k-points) on 16 vCPUs (Intel Xeon), summing to 6.0 min.", "BoltzTraP2, band interpolation and Boltzmann transport, 3 runs (12 atoms, 8 bands): from 19 s to 26 s (both of those: 920 irreducible k-points) on 4 vCPUs (AMD EPYC), summing to 65 s.", "BoltzTraP2, band interpolation and search for valleys (12 atoms, 8 bands, 379 irreducible k-points): 8 s on 4 vCPUs (AMD EPYC).", "Together these used 3.6 vCPU-hours."]}}